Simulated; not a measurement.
{"formula": "Ru2ZnGe", "space_group": "P4/mmm", "property": "magnetic ground state among collinear orders", "method": {"name": "r²SCAN", "program": "dft", "known_error": "On metals with no moment on V to Ni or in an f shell in our tests, it told rightly whether a magnet has a net moment or is an antiferromagnet in 4 of 7, gave moments to 7 of 18 that have no magnetic order, and made weak magnets' moments several times too large. Its competing phases and elements may have used any of our builds. Put on one zero, their energies agreed within 0.13 meV per atom in nine of ten, but about one magnetic run in fifty ended in another state."}, "notes": ["The moments are spins alone, and a site's is that within a sphere whose radius is about 0.4 of its atom's shortest bond."], "caution": "Some of these results are doubtful; see the notes after them.", "values": {"magnetic_order": "ferromagnetic", "kind_of_order_is_decided_in_this_method": true, "net_moment_μB_per_formula_unit": 0.65, "magnetisation_T": 0.14, "site_moments_μB": {"Ru": 0.31}, "spin_polarisation_at_fermi_level_percent": -46, "list_of_orders": [{"order": "parallel spins", "energy_meV_per_magnetic_atom": 0}, {"order": "no moments", "energy_meV_per_magnetic_atom": 8.9}]}, "structure": {"cell": {"a": 4.235, "c": 2.984}, "sites": [["Ru", "2e", 0, 0.5, 0.5], ["Zn", "1a", 0, 0, 0], ["Ge", "1c", 0.5, 0.5, 0]], "relaxed_in": "r²SCAN", "starting_structure": "a calculated one from the Alexandria database"}, "ground_state": {"method": "r²SCAN", "program": "dft", "energy_above_hull_meV_per_atom": 75}, "notes_on_the_results": {"notes": ["By their coarse meshes of k-points, the list's energies can be several meV off.", "The polarisation is averaged over about 0.1 eV, and is negative since it favours the minority spin.", "Another structure of this formula, one built by analogy with a form of Ru₂BeGe, in space group Fm-3m, lies 30 meV per atom below the crystal.", "DFT often gives a metal weak moments that the real one lacks, so this one's may not be real.", "This is the lowest state found from eight collinear starts. The list's distances and energies, per Ru, are from rougher runs with fewer k-points, on the structure relaxed from parallel spins. With the two compared states relaxed and with the full k-points, the best other state lies 7.6 meV per Ru higher.", "The ground state leaves out spin–orbit coupling, which is strong on Ru, and can change or remove the moments, and with them the order and any gap."]}}